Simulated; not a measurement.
{"formula": "K3NbS4", "space_group": "Pnma", "property": "large polarons", "method": {"name": "r²SCAN+rVV10, by Fröhlich's model and Feynman's solution of it, from the band masses, the Born charges and the vibrations at Γ, with the response to a field in r²SCAN", "program": "dft", "known_error": "In our tests on six simple semiconductors and halides, the electrons' coupling lay within 20% of the value that follows from measurements in five (listed by Devreese, arXiv:cond-mat/0004497) and was half of it in CuCl (whose measured phonon we took from memory), and holes, edges of d or f bands and compounds of Pb, Bi or Po weren't tested."}, "notes": ["Masses are in electron masses, at the polar phonons' energy from each band edge, and α is the Fröhlich coupling. The model leaves out short-range forces, which can trap a carrier whatever its α.", "The remaining notes are on the crystal's structure and ground state.", "The gap in r²SCAN+rVV10 is typically 20 to 30% too narrow, by our tests."], "structure": {"cell": {"a": 9.24, "b": 10.614, "c": 9.349}, "sites": [["K", "4c", 0.1346, 0.25, 0.0827], ["K", "8d", 0.0564, 0.5443, 0.289], ["Nb", "4c", 0.2138, 0.25, 0.5139], ["S", "4c", 0.1916, 0.25, 0.7561], ["S", "4c", 0.4879, 0.25, 0.0852], ["S", "8d", 0.1661, 0.5726, 0.9479]], "relaxed_in": "r²SCAN+rVV10", "starting_structure": "a calculated one from the Materials Project"}, "values": {"electron_frohlich_coupling": 6.63, "electron_polaron_binding_meV": null, "electron_polaron_mass_m_e": null, "hole_frohlich_coupling": 5.32, "hole_polaron_binding_meV": 121, "hole_polaron_mass_m_e": null, "mean_longitudinal_polar_phonon_meV": 21}, "ground_state": {"method": "r²SCAN+rVV10", "program": "dft", "energy_above_hull_meV_per_atom": 0, "magnetic_order": "none"}, "notes_on_the_results": {"notes": ["ε∞ is 3.71 and ε₀ is 8.00, and 1/ε∞ − 1/ε₀, as a mean over directions, is 0.142. The longitudinal polar modes that screen most lie between 7 and 58 meV. One mean stands for them only roughly.", "Electrons, at Γ: the conductivity mass is 2.5, and α uses ⟨√m⟩² = 2.8. Summed over the polar modes, α is 6.63, and with a mean phonon of 20 meV the length √(ħ/2mω) is 8.2 Å. The polaron is bound by 154 meV, and its mass is 42. By direction and band, the masses run from about 1.6 to 5.9 or more, so one mass stands for them only roughly. The polaron's binding and mass count as no value, since so strongly coupled a carrier may well trap itself and hop, which a large polaron's model doesn't describe.", "Holes, at Γ: the conductivity mass is 1.9, and α uses ⟨√m⟩² = 2.0. Summed over the polar modes, α is 5.32, and with a mean phonon of 21 meV the length √(ħ/2mω) is 9.6 Å. The polaron is bound by 121 meV, and its mass is 11. With the band's anisotropy, the coupling is taken to add to the polaron's mass as α = 5.74 would in a round band. The polaron's mass counts as no value, since at so strong a coupling it rises steeply with any error in α, and the carrier may trap itself."]}, "run_times": {"this_property": ["r²SCAN+rVV10 finite-difference Γ-point phonons with their ground state (32 atoms, 3×3×3 k-mesh): 6.2 min on 16 vCPUs (Intel Xeon).", "r²SCAN DFPT permittivity and Born charges with their ground state (32 atoms, 3×3×3 k-mesh, further k-points of its own for the field's response): 38 s on 16 vCPUs (AMD EPYC).", "r²SCAN+rVV10 single point with band energies (32 atoms, 3×3×3 k-mesh, bands at 56 k-points): 32 s on 16 vCPUs (Intel Xeon).", "Together these used 2.0 vCPU-hours."]}}